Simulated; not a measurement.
{"formula": "Ba5Mo2N7", "space_group": "P-1", "property": "electric field gradients and quadrupole couplings", "method": {"name": "r²SCAN", "program": "dft", "known_error": "In our tests on 74 crystals, 83 quadrupole couplings of various elements lay typically 10% from the measured ones, and within 25% four times in five, though small ones can be far off."}, "notes": ["The gradients are for atoms at rest. Vzz is the tensor's principal value of largest size. A coupling is the size of eQVzz/h, for the isotope's tabulated quadrupole moment Q (Stone, IAEA, INDC(NDS)-0833, 2021). A site's number counts its element's sites in the structure's order."], "caution": "Some of these results are doubtful; see the notes after them.", "structure": {"cell": {"a": 6.769, "b": 9.646, "c": 9.748, "alpha": 65.06, "beta": 82.56, "gamma": 90.28}, "sites": [["Ba", "2i", 0.0997, 0.2116, 0.4171], ["Ba", "2i", 0.2039, 0.4124, 0.6526], ["Ba", "2i", 0.2303, 0.0094, 0.0683], ["Ba", "2i", 0.361, 0.5855, 0.1693], ["Ba", "2i", 0.3867, 0.8399, 0.7361], ["Mo", "2i", 0.0767, 0.3633, 0.0232], ["Mo", "2i", 0.3815, 0.7848, 0.4073], ["N", "2i", 0.0524, 0.557, 0.832], ["N", "2i", 0.0785, 0.7936, 0.9755], ["N", "2i", 0.1649, 0.67, 0.3975], ["N", "2i", 0.272, 0.9429, 0.4496], ["N", "2i", 0.3289, 0.3075, 0.066], ["N", "2i", 0.4515, 0.1403, 0.7818], ["N", "2i", 0.4793, 0.3368, 0.4349]], "relaxed_in": "r²SCAN", "starting_structure": "a guess, made by putting other elements into another crystal's structure, and relaxing or resizing it with learned potentials"}, "values": {"sites": {"Ba1": {"Vzz_1e21_V_per_m2": -14.4, "asymmetry": 0.74, "isotope": "137Ba", "quadrupole_coupling_size_MHz": 82.1, "highest_NQR_line_MHz": 44.7}, "Ba2": {"Vzz_1e21_V_per_m2": 7.97, "asymmetry": 0.44, "isotope": "137Ba", "quadrupole_coupling_size_MHz": 45.5, "highest_NQR_line_MHz": 23.5}, "Ba3": {"Vzz_1e21_V_per_m2": -7.77, "asymmetry": 0.96, "isotope": "137Ba", "quadrupole_coupling_size_MHz": 44.3, "highest_NQR_line_MHz": 25.4}, "Ba4": {"Vzz_1e21_V_per_m2": -9.52, "asymmetry": 0.37, "isotope": "137Ba", "quadrupole_coupling_size_MHz": 54.3, "highest_NQR_line_MHz": 27.8}, "Ba5": {"Vzz_1e21_V_per_m2": -9.34, "asymmetry": 0.18, "isotope": "137Ba", "quadrupole_coupling_size_MHz": 53.3, "highest_NQR_line_MHz": 26.8}, "Mo1": {"Vzz_1e21_V_per_m2": -10.6, "asymmetry": 0.4, "isotope": "95Mo", "quadrupole_coupling_size_MHz": 5.62, "highest_NQR_line_MHz": 1.64}, "Mo2": {"Vzz_1e21_V_per_m2": -3.02, "asymmetry": 0.84, "isotope": "95Mo", "quadrupole_coupling_size_MHz": 1.61, "highest_NQR_line_MHz": 0.437}, "N1": {"Vzz_1e21_V_per_m2": -2.2, "asymmetry": 0.35, "Vzz_axis": "at 40° to its shortest bond (to Mo)", "isotope": "14N", "quadrupole_coupling_size_MHz": 1.09, "highest_NQR_line_MHz": 0.909}, "N2": {"Vzz_1e21_V_per_m2": 3.47, "asymmetry": 0.61, "Vzz_axis": "at 88° to its shortest bond (to Mo)", "isotope": "14N", "quadrupole_coupling_size_MHz": 1.72, "highest_NQR_line_MHz": 1.55}, "N3": {"Vzz_1e21_V_per_m2": -1.37, "asymmetry": 0.18, "Vzz_axis": "towards a neighbouring Mo", "isotope": "14N", "quadrupole_coupling_size_MHz": 0.677, "highest_NQR_line_MHz": 0.539}, "N4": {"Vzz_1e21_V_per_m2": -1.36, "asymmetry": 0.64, "Vzz_axis": "at 13° to its shortest bond (to Mo)", "isotope": "14N", "quadrupole_coupling_size_MHz": 0.673, "highest_NQR_line_MHz": 0.612}, "N5": {"Vzz_1e21_V_per_m2": 3.11, "asymmetry": 0.95, "Vzz_axis": "at 88° to its shortest bond (to Mo)", "isotope": "14N", "quadrupole_coupling_size_MHz": 1.54, "highest_NQR_line_MHz": 1.52}, "N6": {"Vzz_1e21_V_per_m2": -1.96, "asymmetry": 0.92, "Vzz_axis": "towards a neighbouring Mo", "isotope": "14N", "quadrupole_coupling_size_MHz": 0.967, "highest_NQR_line_MHz": 0.947}, "N7": {"Vzz_1e21_V_per_m2": -1.21, "asymmetry": 0.53, "Vzz_axis": "towards a neighbouring Mo", "isotope": "14N", "quadrupole_coupling_size_MHz": 0.6, "highest_NQR_line_MHz": 0.529}}}, "ground_state": {"method": "r²SCAN", "program": "dft", "energy_above_hull_meV_per_atom": 0, "magnetic_order": "none"}, "notes_on_the_results": {"notes": ["By Löwdin's projections, N1's p orbital along the axis of Vzz holds 1.40 electrons, and the two across it 1.34 each on average; N2's p orbital along the axis of Vzz holds 1.30 electrons, and the two across it 1.40 each on average; N5's p orbital along the axis of Vzz holds 1.30 electrons, and the two across it 1.40 each on average. These counts move charge from anions to cations, so they compare only between sites with like neighbours, and to about 0.03 electron. In our tests an imbalance of under 0.2 electron followed the gradient poorly.", "Where the asymmetry is near 1, Vzz's sign and axis say little.", "The remaining notes are on the crystal's structure and ground state.", "At its size, the gap in r²SCAN is typically 20 to 40% too narrow, by our tests, and can be under half the real one."]}, "run_times": {"this_property": ["r²SCAN single point with electric field gradients (28 atoms, 80 k-points): 24 s on 16 vCPUs (AMD EPYC).", "r²SCAN single point (28 atoms, 80 k-points): 29 s on 16 vCPUs (AMD EPYC).", "Together these used 14 vCPU-minutes."]}}